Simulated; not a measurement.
{"formula": "Sc5RuRh4", "space_group": "P4/mmm", "property": "optical response and colour of a metal", "method": {"name": "r²SCAN", "program": "dft", "known_error": "In our tests on 21 metals, its reflectance near 633 nm missed the measured one by 4 percentage points in the median, but by 19 to 28 in copper, TiN and AuAl₂, and in an earlier test by 38 in VN."}, "notes": ["The spectrum is that of independent particles, without local fields or spin–orbit coupling. The free electrons' damping isn't calculated, but taken as 0.1 eV. The transitions between bands are smeared by 0.1 eV, and their lifetimes, which would smooth peaks and dips, are left out.", "A reflectance is a flat surface's at normal incidence, and the colour is that of its mirror reflection in daylight. They and ε are means over polarisations. The film is free-standing and has that mean ε, and the sunlight is AM1.5G. The sphere is far smaller than the wavelength, and a value for a range is a mean over photon energy. The dip is the lowest clear local minimum from 390 to 750 nm, and its place is only rough.", "The lowest plasmon is taken as the first energy at which ε₁ rises through zero with an ε₂ under 2, or under 5 if that zero is sharp. The strongest peak of energy loss can lie far higher. Over 8 eV ε₁ often grazes zero, so the plasmon can be many eV wide, and another zero could have counted. Its energy hasn't been tested against measurement."], "values": {"unscreened_plasma_energy_of_free_electrons_eV": 4.33, "least_unscreened_plasma_energy_over_polarisations_eV": 4.2, "polarisation_of_plasmon_and_onset": "none, as they are those of the mean ε", "lowest_plasmon_eV": 10.87, "interband_onset_eV": null, "reflectance_percent": {"450 nm": 33, "550 nm": 42, "633 nm": 57, "650 nm": 59}, "permittivity_at_633_nm": {"ε1": -5.5, "ε2": 10}, "dip_in_reflectance": {"wavelength_nm": 430, "reflectance_percent": 33}, "interband_ε2": {"0.5 eV": 100, "0.75 eV": 62, "1 eV": 41, "1.25 eV": 26, "1.5 eV": 18, "2 eV": 9.8, "3 eV": 8.4, "5 eV": 13}, "plasmonic_quality_−ε1/ε2_at_633_nm": 0.52, "colour_CIELAB": {"L*": 72, "a*": 8, "b*": 13, "C*": 15}, "sunlight_absorbed_by_an_opaque_piece_percent": 40, "daylight_through_a_10_nm_film_percent": 44, "width_of_hyperbolic_range_eV": 0.0, "absorption_of_a_small_sphere_in_water_um2_per_um3": {"400 to 700 nm": 21, "700 to 1350 nm": 5.3}, "mean_interband_ε2_from_800_to_2500_nm": 45}, "structure": {"cell": {"a": 3.205, "c": 16.029}, "sites": [["Sc", "1a", 0, 0, 0], ["Sc", "2g", 0, 0, 0.2017], ["Sc", "2g", 0, 0, 0.4032], ["Ru", "1d", 0.5, 0.5, 0.5], ["Rh", "2h", 0.5, 0.5, 0.0998], ["Rh", "2h", 0.5, 0.5, 0.2988]], "relaxed_in": "r²SCAN", "starting_structure": "a calculated one from the Open Quantum Materials Database"}, "ground_state": {"method": "r²SCAN", "program": "dft", "energy_above_hull_meV_per_atom": 6, "magnetic_order": "none"}, "notes_on_the_results": {"notes": ["The free electrons' plasma energy is 4.33 eV (4.4 across c and 4.2 along c). The mean ε₁ first rises through zero at 2.33 eV, but with an ε₂ of 8.4 that is too damped to count as a plasmon. The lowest zero that is sharp, or has little loss, is the plasmon at 10.87 eV.", "Up to 8 eV, the mean ε₂ of the transitions between bands has a local peak of 23 at 4.5 eV. It is already over 1 at 0.3 eV, the lowest energy that is looked at, so no onset is given. A clear window, in which it stays under 1 just above the plasmon, is looked for only where the plasmon lies under 5 eV.", "At 633 nm, depending on the polarisation, it reflects 55% across c and 60% along c, a contrast of 5 points.", "Between 0.5 and 5 eV, a small sphere of it in water absorbs with its most prominent peak at 2.27 eV, where its cross-section for each volume is 25 μm² per μm³ and ε is −1.1 + 8.9i for the polarisation that absorbs most. By 5 eV that cross-section has risen further, to 37. The sphere's plasmon needs ε₁ near −3.5 and a small ε₂.", "From 2.27 eV to 2.35 eV, ε₁ is negative for one polarisation and positive for another. But to count as hyperbolic it has to be larger in size than ε₂ in both, and no such range is 0.05 eV wide. Within that stretch it comes nearest at 2.31 eV, where ε is −0.61 + 8.6i across c and 0.48 + 8.1i along c."]}, "run_times": {"this_property": ["r²SCAN single point with independent-particle optics (10 atoms, 392 k-points, 170 bands, k·p interpolation between the k-points): 1.9 min on 4 vCPUs (AMD EPYC)."]}}